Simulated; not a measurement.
{"formula": "Mg4In3", "space_group": "I4/mmm", "property": "optical response and colour of a metal", "method": {"name": "r²SCAN", "program": "dft", "known_error": "In our tests on 21 metals, its reflectance near 633 nm missed the measured one by 4 percentage points in the median, but by 19 to 28 in copper, TiN and AuAl₂, and in an earlier test by 38 in VN."}, "notes": ["The spectrum is that of independent particles, without local fields or spin–orbit coupling. The free electrons' damping isn't calculated, but taken as 0.1 eV. The transitions between bands are smeared by 0.1 eV, and their lifetimes, which would smooth peaks and dips, are left out.", "A reflectance is a flat surface's at normal incidence, and the colour is that of its mirror reflection in daylight. They and ε are means over polarisations. The film is free-standing and has that mean ε, and the sunlight is AM1.5G. The sphere is far smaller than the wavelength, and a value for a range is a mean over photon energy.", "The lowest plasmon is taken as the first energy at which ε₁ rises through zero with an ε₂ under 2, or under 5 if that zero is sharp. The strongest peak of energy loss can lie far higher. Over 8 eV ε₁ often grazes zero, so the plasmon can be many eV wide, and another zero could have counted. Its energy hasn't been tested against measurement."], "values": {"unscreened_plasma_energy_of_free_electrons_eV": 7.64, "least_unscreened_plasma_energy_over_polarisations_eV": 6.32, "polarisation_of_plasmon_and_onset": "across c", "lowest_plasmon_eV": 11.26, "interband_onset_eV": null, "reflectance_percent": {"450 nm": 87, "550 nm": 87, "633 nm": 86, "650 nm": 86}, "permittivity_at_633_nm": {"ε1": -35, "ε2": 20}, "interband_ε2": {"0.5 eV": 116, "0.75 eV": 67, "1 eV": 51, "1.25 eV": 62, "1.5 eV": 40, "2 eV": 18, "3 eV": 5.1, "5 eV": 0.85}, "plasmonic_quality_−ε1/ε2_at_633_nm": 1.8, "colour_CIELAB": {"L*": 95, "a*": 0, "b*": 0, "C*": 0}, "sunlight_absorbed_by_an_opaque_piece_percent": 14, "daylight_through_a_10_nm_film_percent": 16, "width_of_hyperbolic_range_eV": 0.0, "absorption_of_a_small_sphere_in_water_um2_per_um3": {"400 to 700 nm": 5.1, "700 to 1350 nm": 1.5}, "mean_interband_ε2_from_800_to_2500_nm": 61}, "structure": {"cell": {"a": 3.923, "c": 21.281}, "sites": [["Mg", "4e", 0, 0, 0.1448], ["Mg", "4e", 0, 0, 0.4293], ["In", "2a", 0, 0, 0], ["In", "4e", 0, 0, 0.288]], "relaxed_in": "r²SCAN", "starting_structure": "a calculated one from the Alexandria database"}, "ground_state": {"method": "r²SCAN", "program": "dft", "energy_above_hull_meV_per_atom": 64, "magnetic_order": "none"}, "notes_on_the_results": {"notes": ["The free electrons' plasma energy is 7.64 eV (8.2 across c and 6.3 along c). The plasmon is given for light polarised across c, where the crystal conducts best. With the transitions between bands, the lowest plasmon lies at 11.26 eV, where that polarisation's ε₁ rises through zero and ε₂, with the free electrons' part, is 0.10.", "For light polarised across c, the ε₂ of the transitions between bands is already over 1 at 0.3 eV, the lowest energy that is looked at, so no onset is given. But it falls under 1 higher up. Counting only energies below 5 eV, it stays there longest from 4.55 eV, and that stretch lasts up to 21 eV, as far as is looked. A clear window, in which it stays under 1 just above the plasmon, is looked for only where the plasmon lies under 5 eV.", "At 633 nm, depending on the polarisation, it reflects 88% across c and 81% along c, a contrast of 7 points.", "The absorption of a small sphere of it in water has no strong, clear peak between 0.5 and 5 eV, but rises to 146 μm² per μm³ by 5 eV. The sphere's plasmon needs ε₁ near −3.5 and a small ε₂.", "The remaining notes are on the crystal's structure and ground state.", "Another structure of this formula, one from Alexandria in space group Immm, lies 55 meV per atom below the crystal."]}, "run_times": {"this_property": ["r²SCAN single point with independent-particle optics (7 atoms, 400 k-points, 100-point k-mesh for the optics, 91 bands, k·p interpolation between the k-points): 91 s on 4 vCPUs (Intel Xeon)."]}}